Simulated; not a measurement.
{"material": "amorphous SiO₂/largely crystalline HfO₂ with an oxide layer of 75% Sn and 25% Sc", "family": "dipole layers between amorphous silica and largely crystalline hafnia", "design": {"dopant": "Sc", "codopant": "Sn", "share": 75}, "added_cations_1e14_per_cm2": {"Sc": 1.81, "Sn": 5.44}, "method": "Learned potentials made this structure. NEP89 quenched the two films, and PET-MAD relaxed them, and then, with every mass set to 25 u, melted the middle of the stack at 5000 K, held it at 3200 K for 4.5 ps, cooled it to 1400 K in 9 ps and then to 100 K, and relaxed it. r²SCAN at 500 eV (PAW, Γ point, dipole correction) then relaxed it for up to 12 steps, towards 0.12 eV/Å. Atoms tagged 0 stayed where the potentials put them, and those tagged 2 moved as one body. The undoped stacks' and crystalline oxides' values were calculated beforehand in the DFT code, with the same PAW files. A threshold shift is the vacuum step of a blank, which is the same stack with a layer of HfO₂, less this stack's.", "check_against_measurements": "This method missed its check: for six elements, differences between mean shifts were 0.32 V off, where 0.25 was allowed and predicting no change gives 0.44. That supports a large change's direction, and not its size. The other quantities are unchecked. Measured with Sc alone, in other stacks: −0.05 V for a whole film of its oxide, with fixed charge taken out (Adachi et al., ECS Transactions 11(4), 157, 2007). No measured shift was compared for Sn.", "limits": "There is no silicon channel, gate metal or fixed charge, and the layer was put at the interface by hand. The potentials have no explicit long-range electrostatics. PET-MAD's energies favour large dipoles more than r²SCAN's do, so it probably exaggerates differences between layers. The slab's free faces can set its gap. The melt's height is fixed by an assumed volume for each oxide, which the added thickness mostly repeats.", "note": "This is one small glass. Its step scatters from glass to glass by 0.6 to 1.2 V, depending on the layer, so only the mean of many is a prediction. A state's shares are as the DFT code divides it among the atoms, and another division would give other shares.", "zero_of_the_shifts": "The blank only adds HfO₂ to HfO₂, which should shift nothing, yet its vacuum step lies 0.26 ± 0.05 V from that of the stack with no layer, for an unknown cause. So the zero of these shifts is unsure by about that much, and those from the blank were mostly more negative than the measured ones. This layer's mean shift is negative from the blank and positive from the stack with no layer, so the calculation doesn't show which way it moves a threshold.", "threshold_shift_of_all_cells_V": {"mean": -0.063, "standard_error": 0.071, "cells": 120, "mean_from_the_stack_with_no_layer": 0.221}, "r2SCAN": {"vacuum_step_hafnia_less_silica_eV": -1.295, "slab_gap_eV": 2.586, "highest_filled_state_shares": {"O": 0.94, "Si": 0.0, "Hf": 0.05, "Sc": 0.0, "Sn": 0.01}, "lowest_empty_state_shares": {"O": 0.57, "Si": 0.01, "Hf": 0.03, "Sc": 0.01, "Sn": 0.38}, "threshold_shift_V": 0.193, "largest_force_left_eV_per_angstrom": 0.143, "dopants": {"Sc": {"effective_coordination_number": 5.68, "oxygen_bond_angstrom": 2.131, "share_of_its_oxygens_on_Si": 0.18, "share_of_its_oxygens_on_Hf": 0.73}, "Sn": {"effective_coordination_number": 4.78, "oxygen_bond_angstrom": 2.027, "share_of_its_oxygens_on_Si": 0.42, "share_of_its_oxygens_on_Hf": 0.58}}, "Si_O_Si_bridges": 43, "oxygens_on_one_Si": 10, "O_O_bonds": 0}, "structure_from_the_learned_potentials": {"cell_angstrom": [10.5, 10.5, 29.0], "elements": "O Si O Si O O Si Si O Si O Si O O O O Si O O O O Si Si O O O Si O O O O O Si O O O O Si O O O O Si O O Si Si Si O O O Si O O Si O O O O O O Si Si O O O O O Si Si Si Si O O O O O Hf O Hf O Hf O O O O Hf O O O Hf O O O Hf Hf O O O O O Hf O O O Hf O O O O O Hf Hf Hf Hf Hf Hf O O Hf O O O O Hf Hf O Hf O O Hf O Hf O O O O Hf Hf Hf O O O O O O O Sc O O O O O O Sc O Sn O O Sn O Sn Sn Sn Sn O O", "tags": "11000111100000111010100001100110101010001001010000001100100111111111110012121112111122121221121111122122122212211212212221221212222211112212121111111111111111111111111", "positions_angstrom": [[8.923, 1.986, 15.777], [6.855, 2.332, 11.3], [5.775, 4.204, 5.576], [0.482, 7.724, 6.219], [7.397, 4.171, 7.586], [2.858, 3.65, 9.94], [5.547, 10.368, 10.789], [1.301, 9.949, 14.266], [2.185, 10.248, 15.609], [7.151, 4.893, 6.139], [1.87, 5.605, 8.455], [2.647, 4.184, 8.465], [4.549, 8.046, 6.477], [10.038, 4.964, 7.451], [7.003, 2.627, 9.706], [6.797, 5.268, 10.618], [6.3, 6.592, 9.881], [0.224, 9.252, 5.675], [7.522, 7.665, 9.766], [6.677, 8.81, 7.59], [5.623, 1.305, 11.481], [1.114, 0.074, 6.128], [10.056, 5.0, 5.82], [2.691, 8.866, 8.38], [0.391, 0.531, 7.496], [3.953, 4.635, 12.159], [2.758, 3.814, 11.54], [0.072, 7.45, 7.795], [1.223, 1.496, 5.346], [10.291, 5.89, 10.018], [0.337, 1.487, 12.069], [8.544, 4.627, 5.315], [2.935, 9.592, 9.785], [0.797, 4.043, 5.339], [8.685, 4.535, 14.768], [3.434, 2.932, 5.63], [6.929, 10.144, 9.976], [5.918, 7.465, 7.108], [4.088, 4.281, 7.73], [10.306, 6.548, 5.337], [0.91, 8.389, 14.072], [8.363, 1.619, 7.681], [0.286, 5.98, 8.475], [9.63, 3.594, 11.034], [2.669, 10.062, 6.181], [9.512, 5.782, 14.257], [9.507, 0.617, 8.303], [7.537, 9.067, 8.936], [5.611, 6.534, 8.4], [2.092, 7.518, 6.167], [8.942, 9.605, 8.408], [4.738, 3.371, 6.533], [8.224, 1.562, 11.861], [9.803, 1.258, 9.744], [7.131, 2.637, 8.07], [1.788, 3.089, 7.593], [8.921, 7.176, 14.888], [5.706, 2.26, 7.304], [6.842, 6.506, 6.171], [6.672, 3.391, 12.474], [4.402, 10.267, 9.659], [9.641, 1.981, 11.153], [4.186, 8.053, 11.839], [5.15, 6.979, 11.042], [0.516, 5.815, 15.034], [2.939, 8.395, 10.879], [5.183, 9.33, 11.981], [1.962, 0.255, 10.364], [1.847, 0.976, 11.834], [10.367, 4.994, 11.379], [1.808, 2.898, 5.955], [3.081, 8.616, 6.815], [3.006, 4.22, 17.721], [2.19, 8.906, 23.681], [9.469, 2.437, 19.571], [5.69, 8.904, 23.677], [6.495, 7.821, 19.278], [0.902, 7.024, 19.473], [8.451, 8.908, 16.916], [3.941, 2.506, 23.243], [1.775, 2.718, 15.322], [4.034, 1.049, 19.546], [3.164, 7.635, 16.084], [0.546, 5.752, 17.944], [3.943, 3.976, 21.852], [7.442, 3.975, 21.861], [4.916, 4.08, 18.338], [2.199, 6.463, 23.625], [5.74, 4.478, 16.525], [0.44, 3.979, 21.864], [7.44, 2.502, 23.248], [8.212, 5.795, 17.337], [5.635, 10.479, 20.075], [9.19, 6.462, 23.632], [4.598, 7.16, 19.621], [0.478, 0.953, 19.553], [9.328, 5.098, 20.059], [0.79, 0.421, 17.687], [1.866, 5.32, 20.064], [2.194, 3.654, 23.673], [7.444, 1.25, 21.661], [0.414, 1.54, 16.079], [3.948, 6.504, 21.667], [0.432, 1.253, 21.666], [8.082, 9.754, 13.695], [5.693, 5.093, 22.149], [0.438, 9.224, 21.867], [7.443, 6.502, 21.67], [7.264, 3.731, 18.516], [3.939, 9.224, 21.86], [9.188, 3.653, 23.681], [0.421, 3.97, 19.189], [1.722, 4.387, 16.3], [3.942, 7.755, 23.254], [4.896, 6.177, 15.83], [0.44, 7.758, 23.26], [9.19, 5.094, 22.157], [2.26, 10.494, 20.053], [5.691, 1.21, 23.613], [7.44, 7.754, 23.257], [3.939, 1.249, 21.661], [9.105, 10.351, 19.962], [7.442, 9.222, 21.863], [5.692, 6.46, 23.626], [7.879, 9.225, 18.802], [0.439, 2.506, 23.251], [4.401, 2.102, 17.709], [5.691, 10.338, 22.144], [0.442, 6.505, 21.675], [9.188, 8.905, 23.685], [2.189, 10.341, 22.15], [5.688, 3.652, 23.674], [7.699, 5.908, 19.233], [5.413, 2.634, 19.87], [4.593, 6.215, 17.956], [0.166, 3.332, 17.259], [2.188, 1.214, 23.618], [9.188, 10.342, 22.151], [7.392, 2.014, 19.616], [2.193, 5.095, 22.151], [7.135, 0.688, 18.081], [9.186, 1.211, 23.624], [1.729, 2.506, 19.541], [5.686, 5.365, 19.998], [3.121, 5.321, 15.003], [6.224, 10.217, 15.315], [3.691, 7.453, 13.211], [7.727, 3.843, 16.352], [10.483, 0.335, 14.51], [6.08, 7.67, 16.19], [2.766, 2.278, 12.042], [6.422, 2.246, 15.451], [9.156, 7.564, 19.129], [9.698, 5.792, 12.632], [9.666, 7.16, 16.966], [1.386, 4.656, 11.856], [7.748, 1.025, 14.508], [0.727, 8.263, 17.717], [2.189, 10.4, 12.975], [2.454, 9.122, 17.287], [4.124, 10.1, 17.842], [5.515, 0.836, 16.736], [2.2, 6.988, 14.433], [7.427, 8.532, 15.14], [5.814, 5.14, 12.382], [2.747, 7.901, 19.213], [5.996, 6.06, 14.058]]}, "structure_after_r2SCAN": {"cell_angstrom": [10.5, 10.5, 29.0], "elements": "O Si O Si O O Si Si O Si O Si O O O O Si O O O O Si Si O O O Si O O O O O Si O O O O Si O O O O Si O O Si Si Si O O O Si O O Si O O O O O O Si Si O O O O O Si Si Si Si O O O O O Hf O Hf O Hf O O O O Hf O O O Hf O O O Hf Hf O O O O O Hf O O O Hf O O O O O Hf Hf Hf Hf Hf Hf O O Hf O O O O Hf Hf O Hf O O Hf O Hf O O O O Hf Hf Hf O O O O O O O Sc O O O O O O Sc O Sn O O Sn O Sn Sn Sn Sn O O", "tags": "11000111100000111010100001100110101010001001010000001100100111111111110012121112111122121221121111122122122212211212212221221212222211112212121111111111111111111111111", "positions_angstrom": [[9.178, 1.331, 15.838], [6.901, 2.3, 11.309], [5.775, 4.204, 5.576], [0.482, 7.724, 6.219], [7.397, 4.171, 7.586], [2.852, 3.601, 9.921], [5.557, 10.362, 10.808], [1.316, 9.445, 13.986], [2.164, 9.681, 15.362], [7.151, 4.893, 6.139], [1.87, 5.605, 8.455], [2.647, 4.184, 8.465], [4.549, 8.046, 6.477], [10.038, 4.964, 7.451], [7.006, 2.603, 9.702], [6.901, 5.251, 10.541], [6.374, 6.574, 9.837], [0.224, 9.252, 5.675], [7.583, 7.645, 9.716], [6.677, 8.81, 7.59], [5.653, 1.293, 11.502], [1.114, 0.074, 6.128], [10.056, 5.0, 5.82], [2.691, 8.866, 8.38], [0.391, 0.531, 7.496], [4.071, 4.557, 12.067], [2.827, 3.748, 11.522], [0.072, 7.45, 7.795], [1.223, 1.496, 5.346], [10.323, 5.862, 10.023], [0.343, 1.381, 12.105], [8.544, 4.627, 5.315], [2.958, 9.569, 9.787], [0.797, 4.043, 5.339], [8.954, 3.925, 14.656], [3.434, 2.932, 5.63], [6.933, 10.114, 9.997], [5.918, 7.465, 7.108], [4.088, 4.281, 7.73], [10.306, 6.548, 5.337], [1.064, 7.89, 13.661], [8.363, 1.619, 7.681], [0.286, 5.98, 8.475], [9.79, 3.489, 10.911], [2.669, 10.062, 6.181], [9.664, 5.266, 14.202], [9.507, 0.617, 8.303], [7.537, 9.067, 8.936], [5.611, 6.534, 8.4], [2.092, 7.518, 6.167], [8.942, 9.605, 8.408], [4.738, 3.371, 6.533], [8.262, 1.512, 11.822], [9.856, 1.174, 9.747], [7.131, 2.637, 8.07], [1.788, 3.089, 7.593], [9.032, 6.57, 14.938], [5.706, 2.26, 7.304], [6.842, 6.506, 6.171], [6.748, 3.416, 12.434], [4.42, 10.257, 9.673], [9.685, 1.9, 11.145], [4.246, 8.001, 11.812], [5.253, 6.951, 11.025], [0.711, 5.328, 14.849], [3.003, 8.341, 10.85], [5.198, 9.305, 11.984], [1.97, 0.229, 10.327], [1.854, 0.9, 11.82], [10.448, 4.897, 11.328], [1.808, 2.898, 5.955], [3.081, 8.616, 6.815], [3.261, 3.533, 17.348], [2.424, 8.137, 23.51], [9.712, 1.746, 19.377], [5.924, 8.135, 23.506], [6.633, 7.059, 19.198], [1.106, 6.333, 19.353], [8.465, 8.248, 16.848], [4.175, 1.738, 23.072], [1.86, 2.218, 14.999], [4.275, 0.297, 19.375], [3.156, 7.094, 15.998], [0.768, 5.116, 17.788], [4.177, 3.207, 21.681], [7.676, 3.206, 21.69], [5.145, 3.368, 18.155], [2.433, 5.694, 23.454], [5.936, 3.904, 16.334], [0.674, 3.21, 21.693], [7.674, 1.733, 23.076], [8.4, 5.114, 17.238], [5.858, 9.639, 19.88], [9.424, 5.693, 23.461], [4.734, 6.451, 19.55], [0.69, 0.261, 19.41], [9.55, 4.382, 19.896], [1.186, -0.164, 17.529], [2.116, 4.595, 19.893], [2.428, 2.886, 23.502], [7.678, 0.481, 21.49], [0.693, 0.971, 15.917], [4.183, 5.735, 21.496], [0.667, 0.484, 21.495], [8.229, 8.939, 13.659], [5.927, 4.324, 21.978], [0.672, 8.456, 21.696], [7.677, 5.734, 21.499], [7.426, 3.0, 18.309], [4.173, 8.455, 21.689], [9.422, 2.885, 23.51], [0.668, 3.292, 19.028], [1.882, 3.847, 16.07], [4.176, 6.986, 23.083], [4.937, 5.617, 15.9], [0.674, 6.989, 23.09], [9.424, 4.326, 21.986], [2.479, 9.792, 19.891], [5.926, 0.442, 23.442], [7.675, 6.986, 23.086], [4.173, 0.48, 21.49], [9.3, 9.661, 19.785], [7.677, 8.453, 21.692], [5.926, 5.691, 23.456], [7.915, 8.56, 18.729], [0.673, 1.738, 23.08], [4.61, 1.425, 17.556], [5.925, 9.569, 21.973], [0.676, 5.736, 21.504], [9.422, 8.137, 23.514], [2.423, 9.573, 21.979], [5.922, 2.883, 23.503], [7.89, 5.232, 19.129], [5.648, 1.872, 19.715], [4.63, 5.484, 17.897], [0.481, 2.676, 17.107], [2.423, 0.446, 23.447], [9.423, 9.573, 21.98], [7.638, 1.332, 19.448], [2.428, 4.326, 21.98], [7.294, 0.025, 17.938], [9.421, 0.442, 23.453], [1.945, 1.815, 19.405], [5.885, 4.616, 19.831], [3.313, 4.864, 14.776], [6.361, 9.502, 15.179], [3.823, 7.289, 13.156], [7.919, 3.19, 16.196], [10.463, -0.218, 14.338], [6.092, 7.089, 16.36], [2.769, 2.211, 12.03], [6.74, 1.508, 15.341], [9.265, 6.884, 19.04], [9.679, 5.528, 12.596], [9.754, 6.603, 16.942], [1.485, 4.654, 11.862], [8.153, 0.163, 14.602], [0.844, 7.709, 17.73], [2.188, 10.21, 12.846], [2.487, 8.637, 17.131], [4.238, 9.465, 17.641], [5.712, 0.176, 16.557], [2.343, 6.522, 14.236], [7.344, 7.688, 14.995], [5.913, 5.153, 12.289], [2.909, 7.202, 19.199], [6.219, 6.061, 14.006]]}, "run_times": ["melt and quench of 2 cells with the learned potential PET-MAD, 64 runs (167 atoms): 2,119 to 5,516 s each on 4 vCPUs (AMD EPYC, Intel Xeon).", "r²SCAN relaxation, 127 runs (167 atoms): 116 to 1,240 s each on 16 vCPUs (AMD EPYC, Intel Xeon).", "HSE06 single point, 4 runs (167 atoms): 439 to 842 s each on 16 vCPUs (AMD EPYC, Intel Xeon)."]}